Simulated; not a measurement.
{"formula": "Ag5Au4Al", "space_group": "P-1", "property": "Mössbauer parameters", "of": {"nucleus": "197Au"}, "method": {"name": "r²SCAN", "program": "dft", "known_error": "Those of linear gold(I) were 11 to 38% too small, and those of square-planar gold(III) up to 1.9 mm/s off, most of all where the measured one is near zero."}, "notes": ["Spin–orbit coupling is left out, which can move the gradients at and beside Au. In our tests it moved some heavy elements' by next to nothing, and Bi's in Bi₂Se₃ by over half.", "Where the asymmetry is near 1, the signs and Vzz's axis say little."], "caution": "Some of these results are doubtful; see the notes after them.", "structure": {"cell": {"a": 4.925, "b": 5.814, "c": 6.467, "alpha": 76.34, "beta": 75.29, "gamma": 76.64}, "sites": [["Ag", "1a", 0, 0, 0], ["Ag", "2i", 0.2067, 0.2947, 0.6046], ["Ag", "2i", 0.3953, 0.0935, 0.2058], ["Au", "2i", 0.192, 0.7846, 0.6151], ["Au", "2i", 0.3886, 0.5993, 0.1925], ["Al", "1c", 0, 0.5, 0]], "relaxed_in": "r²SCAN", "starting_structure": "a calculated one from the Alexandria database"}, "values": {"sites": {"Au1": {"isomer_shift_mm_per_s": null, "quadrupole_splitting_mm_per_s": -0.4, "Vzz_1e21_V_per_m2": -3.42, "asymmetry": 0.83, "Vzz_axis": "at 83° to its shortest bond (to Al)"}, "Au2": {"isomer_shift_mm_per_s": null, "quadrupole_splitting_mm_per_s": 0.54, "Vzz_1e21_V_per_m2": 4.77, "asymmetry": 0.65, "Vzz_axis": "at 40° to its shortest bond (to Al)"}}}, "ground_state": {"method": "r²SCAN", "program": "dft", "energy_above_hull_meV_per_atom": 33, "magnetic_order": "none"}, "notes_on_the_results": {"notes": ["The parameters are for atoms at rest. Velocities are for the γ ray of 77.3 keV. The splitting has the sign of eQVzz, for the ground level's tabulated quadrupole moment Q of +547 mb (Stone, IAEA, INDC(NDS)-0833, 2021). A site's number counts its element's sites in the structure's order.", "At Au1 the isomer shift comes out as +1.29 mm/s.", "At Au1, a coarser mesh of k-points changes the quadrupole splitting by 0.02 mm/s.", "At Au2 the isomer shift comes out as +1.20 mm/s.", "By Löwdin's projections in the DFT code, Au1's d orbitals hold 9.77 electrons, and dxy + dx²−y² − (dxz + dyz)/2 − dz² is −0.02, with z along the axis of Vzz; Au2's d orbitals hold 9.75 electrons, and dxy + dx²−y² − (dxz + dyz)/2 − dz² is +0.02, with z along the axis of Vzz. These counts move charge from anions to cations, so they compare only between sites with like neighbours, and to about 0.03 electron. A positive imbalance makes Vzz more positive, but uneven p orbitals, which aren't counted, often outweigh it.", "The isomer shift is against a source in Pt, from the density at the nucleus by a straight line that is fitted to the measured shifts of 12 sites. It misses those by nearly a fifth of their range, so the shift isn't given as a value."]}, "run_times": {"this_property": ["r²SCAN single point with electric field gradients (10 atoms, 2,352 k-points): 94 s on 16 vCPUs (Intel Xeon).", "r²SCAN single point with electric field gradients on a coarser k-mesh as a check (10 atoms, 1,170 k-points): 61 s on 16 vCPUs (Intel Xeon).", "r²SCAN single point (10 atoms, 560 k-points): 32 s on 16 vCPUs (AMD EPYC).", "Together these used 50 vCPU-minutes."]}}